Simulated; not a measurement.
{"formula": "SrInSn3", "space_group": "Pnma", "property": "plasma frequency and Fermi velocity", "method": {"name": "r²SCAN", "program": "The DFT code and BoltzTraP2 26.3.1", "known_error": "In our tests on 28 metals, its plasma frequencies missed the measured ones by 13% in the median and were mostly too high, most of all in the magnets Fe and FeSn, at 1.7 and 2.6 times the measured."}, "notes": ["BoltzTraP2 interpolated the bands from 1100 irreducible k-points. The sums over the Fermi surface are at 300 K, without spin–orbit coupling. The plasma frequency is Drude's, unscreened. All electrons are taken to have one mean free path λ, which isn't calculated. Correlations that make electrons heavier are left out.", "The remaining notes are on the crystal's structure and ground state.", "r²SCAN puts grey tin, the reference for Sn, about 0.1 eV per atom too far below white tin, the metal (against the real difference in Mehl et al., arXiv:2010.07168). So a metal's formation energy can be about 0.1 eV too high for each Sn atom, as our fit to measured intermetallics also finds, with a wide scatter. That changes its energy above the hull only where elemental Sn is a competing phase."], "structure": {"cell": {"a": 6.847, "b": 12.976, "c": 6.825}, "sites": [["Sr", "4a", 0, 0, 0], ["In", "4c", 0.1788, 0.25, 0.1548], ["Sn", "4c", 0.3616, 0.25, 0.6648], ["Sn", "8d", -0.0161, 0.6125, 0.5037]], "relaxed_in": "r²SCAN", "starting_structure": "a calculated one from the Alexandria database"}, "values": {"plasma_frequency_eV": 3.75, "rms_fermi_velocity_1e5_m_per_s": 5.6, "resistivity_times_mean_free_path_1e-16_ohm_m2": 21.4, "lowest_plasma_frequency_eV": 3.52, "highest_plasma_frequency_eV": 4.08, "resistivity_times_mean_free_path_along_best_axis_1e-16_ohm_m2": 18.0, "resistivity_times_mean_free_path_along_worst_axis_1e-16_ohm_m2": 24.3}, "ground_state": {"method": "r²SCAN", "program": "dft", "energy_above_hull_meV_per_atom": 116, "magnetic_order": "none"}, "notes_on_the_results": {"notes": ["The plasma frequency is 4.08 eV along b, 3.62 along a and 3.52 along c, with a root mean square of 3.75. On their own k-mesh, these sums have 0.52 states per eV and atom at the Fermi level.", "The resistivity times λ is 18.0 × 10⁻¹⁶ Ω m² along b, 23.0 along a and 24.3 along c, with a harmonic mean of 21.4."]}, "run_times": {"this_property": ["r²SCAN single point with band energies, 9 runs (20 atoms, 72 k-points): from 14 s (bands at 36 k-points) to 4.6 min (bands at 1,100 k-points) on 16 vCPUs, summing to 20 min.", "BoltzTraP2, band interpolation and Boltzmann transport, 5 runs (20 atoms): from 4 s (9 bands, 180 irreducible k-points) to 11 s (10 bands, 1,100 irreducible k-points) on 4 vCPUs (Intel Xeon), summing to 30 s.", "Together these used 5.2 vCPU-hours."]}}